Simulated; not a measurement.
{"formula": "Cu2InAlTe4", "space_group": "I-42m", "property": "point defect", "of": {"defect": "Si on Al's site"}, "method": {"name": "r²SCAN+rVV10 supercell at one k-point, searched from several starting structures in PBEsol, corrected for its size, and set against HSE06's band edges", "program": "VASP 6.6.1, with our DFT code for the band edges and the permittivity, and pydefect 0.10.1 for the correction"}, "notes": ["Charges from +1 to −3 were calculated, in a supercell of 48 atoms whose images lie 11.4 Å apart. There, at one mean-value k-point, away from Γ, VASP relaxed 20 defect structures with PBEsol, and then, with r²SCAN+rVV10, the best at each charge that the defect held. A relaxation stops, often at its first step in the second functional, once it is predicted to gain under 4 meV more in the first or 8 meV in the second, and that gain is counted. One that runs out of steps may have up to 50 meV left. The size correction (after Kumagai and Oba) uses a static permittivity of 11.5 to 12.0 by axis.", "The remaining notes are on the crystal's structure and ground state.", "r²SCAN+rVV10 puts Cu's and Ag's filled d levels too high, so such a compound's gap is typically 0.6 to 1.1 eV too narrow, and can close.", "With spin–orbit coupling a gap in r²SCAN+rVV10 is usually too narrow, so it needn't be nearer the real one than the gap without."], "caution": "Some of these results are doubtful; see the notes after them.", "structure": {"cell": {"a": 6.1, "c": 12.197}, "sites": [["Cu", "4d", 0, 0.5, 0.25], ["In", "2a", 0, 0, 0], ["Al", "2b", 0, 0, 0.5], ["Te", "8i", 0.2372, 0.2372, 0.3638]], "relaxed_in": "r²SCAN+rVV10", "starting_structure": "a calculated one from the Alexandria database"}, "values": {"host_band_gap_eV": 1.19, "stable_charges": [1, 0, -1], "transition_levels": [{"charges": "+1/0", "above_valence_band_eV": 1.14, "below_conduction_band_eV": 0.05}, {"charges": "0/-1", "above_valence_band_eV": 1.17, "below_conduction_band_eV": 0.02}], "formation_energy_with_fermi_level_at_valence_band_top_eV": {"+1": 0.05, "0": 1.2, "-1": 2.36, "-2": 4.1}, "formation_energy_with_fermi_level_in_mid_gap_eV": 0.65, "growth_for_these_energies": {"favours_the_defect": "most", "chemical_potentials_from_elements_at_0_K_eV": {"Si": -0.1, "Al": -1.22}, "in_equilibrium_with": ["solid CuAlTe₂ from the Materials Project", "solid CuInTe₂ from the Materials Project", "solid Cu₄Si from our own calculations", "solid Cu₃SiTe₄ from Alexandria", "solid InSiTe₃ from the Materials Project"]}, "unpaired_electrons": {"+1": 0, "0": 1, "-1": 0}}, "ground_state": {"method": "r²SCAN+rVV10", "program": "our DFT code", "energy_above_hull_meV_per_atom": 3, "magnetic_order": "none"}, "notes_on_the_results": {"notes": ["Aligned by the mean electrostatic potential, HSE06's valence-band top lies 0.45 eV below r²SCAN+rVV10's, and its conduction-band bottom 0.09 eV above r²SCAN+rVV10's, whose gap is 0.65 eV with the supercell's settings. These values leave out spin–orbit coupling, which narrows the ground state's gap by 0.16 eV. Unless it is said below, a deep level stays put while those edges move, so its depth changes by that edge's shift.", "At a charge of +1, it has 4 Te at 2.58 Å, where Al had 4 Te at 2.64 Å. At a charge of 0, with one unpaired electron and 47% of the atoms' spin on one Si and two Te, it has 4 Te at 2.62 to 2.65 Å, where Al had 4 Te at 2.64 Å. At a charge of −1, it has 3 Te at 2.66 to 2.76 Å, 2 Cu at 2.83 to 2.88 Å and 1 In at 3.07 Å, where Al had 4 Te at 2.64 Å (of which 1 Te is now 4.32 Å away), and lies 1.9 Å off the site.", "These energies put the crystal 3 meV per atom above its competing phases of other formulas, which is within the functional's error, so it is taken as level with them, which narrows the chemical potentials' range or fixes them.", "With the Fermi level at the valence-band top, the formation energy is 6.01 eV at a charge of −3. By these runs that charge is never stable, and in a larger cell the defect may not keep it.", "At a charge of −2, where it isn't stable, the last carriers may be the band's own, which only so small a cell holds near the defect. The level (0/−1) lies inside r²SCAN's own conduction band, and would leave the gap if it moved with that edge to HSE06's. The level (0/−1) lies so near the conduction-band bottom that the charge −1 may not be stable. The charge 0 is stable by only 0.01 eV, which is within this method's error, so it may not be stable at all. Only the nearest neighbours are listed, so longer bonds may be left out."], "on_the_method": {"known_error": "Twenty donors' levels were 0.15 eV from measured ones on average, but the seven deeper than 0.1 eV were 0.4 off and the worst 1.4; formation energies were 0.5 eV off for Schottky and Frenkel pairs, nearly all in halides, and a like calculation of neutral oxygen vacancies was 0.8 eV off."}}, "run_times": {"this_property": ["Our DFT code, r²SCAN single point, 2 runs (8 atoms): 9 s (75 k-points) and 13 s (200 k-points) on 4 vCPUs (AMD EPYC).", "Our DFT code, r²SCAN single point with band energies, 3 runs (8 atoms): from 9 s (5×5×5 k-mesh, bands at 7 k-points) to 28 s (5×5×5 k-mesh, bands at 70 k-points) on 4 vCPUs, summing to 46 s.", "Our DFT code, HSE06 single point with band energies (8 atoms, 75 k-points, bands at 2 k-points): 67 s on 16 vCPUs (AMD EPYC).", "Our DFT code, r²SCAN DFPT Γ-point phonons, permittivity and Born charges with their ground state (8 atoms, 200 k-points, further k-points of its own for the field's response): 75 s on 16 vCPUs (AMD EPYC).", "pydefect, finite-size charge corrections, 21 runs: 1 to 3 s each on 4 vCPUs, summing to 51 s.", "Its runs, timed or not, include those on the perfect crystal, and any on an element, but not those behind its hull of competing phases."]}}